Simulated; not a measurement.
{"formula": "Sr2Ge", "space_group": "Pnma", "property": "dielectric response", "method": {"name": "r²SCAN perturbation theory, at 0 K", "program": "dft", "known_error": "In our tests against measurements, in r²SCAN, electronic permittivities of main-group and closed-shell compounds were typically 4% too high (65 crystals), and static ones from 20 to 40 were 16% off (20, mostly measured at room temperature)."}, "notes": ["In our tests on crystals that have gaps under 1.5 eV and no Pb or Bi, the electronic permittivity was up to 40% off.", "The indices and the reflectance, at normal incidence, hold well below the gap and above the vibrations, and the polarisability is by Clausius and Mossotti's relation. A single permittivity is a mean over directions, and the single index and the reflectance follow from the mean electronic permittivity. The principal indices are listed lowest first, and the birefringence is their spread.", "Tensors have x along a and y in the plane of a and b, and a Born tensor is that of the atom at its site's listed position, with a row for each direction of the field. An element's sites are numbered in the structure's order.", "The listed frequencies are harmonic, at Γ and transverse, with each degenerate set given once. Stability away from Γ wasn't calculated."], "caution": "Some of these results are doubtful; see the notes after them.", "values": {"static_permittivity": 24.9, "electronic_permittivity": 12.8, "ionic_permittivity": 12.1, "refractive_index": 3.58, "principal_refractive_indices": [3.524, 3.545, 3.67], "birefringence": 0.146, "reflectance_below_the_gap": 0.317, "electronic_polarisability_Å3_per_formula_unit": 19.2, "static_permittivity_tensor": [[26.5, 0, 0], [0, 26.2, 0], [0, 0, 22.0]], "electronic_permittivity_tensor": [[13.5, 0, 0], [0, 12.6, 0], [0, 0, 12.4]], "born_charges_e": [{"site": "Sr1", "mean": 2.18, "tensor": [[2.02, 0, 0.01], [0, 2.4, 0], [0.02, 0, 2.11]]}, {"site": "Sr2", "mean": 1.56, "tensor": [[1.73, 0, -0.15], [0, 1.41, 0], [-0.05, 0, 1.53]]}, {"site": "Ge", "mean": -3.73, "tensor": [[-3.75, 0, 0.12], [0, -3.81, 0], [-0.16, 0, -3.64]]}], "infrared_active_frequencies_cm-1": [57, 61, 90, 94, 103, 118, 120, 126, 135, 139, 147, 151], "permittivity_that_each_adds": [0.76, 0.97, 3.65, 1.35, 0.55, 1.68, 0.95, 0.32, 0.0, 0.91, 0.94, 0.02], "other_optical_frequencies_cm-1": [55, 63, 63, 76, 77, 79, 82, 90, 91, 103, 104, 106, 109, 124, 132, 133, 137, 143, 148, 149, 154], "highest_polar_longitudinal_frequency_cm-1": 170}, "structure": {"cell": {"a": 8.161, "b": 5.166, "c": 9.586}, "sites": [["Sr", "4c", 0.018, 0.25, 0.1737], ["Sr", "4c", 0.1502, 0.25, 0.5793], ["Ge", "4c", 0.2533, 0.25, 0.8994]], "relaxed_in": "r²SCAN", "starting_structure": "a measured one from the Crystallography Open Database"}, "ground_state": {"method": "r²SCAN", "program": "dft", "energy_above_hull_meV_per_atom": 0, "magnetic_order": "none"}, "notes_on_the_results": {"notes": ["The k-mesh may be coarse for the vibrations. It wasn't refined further, since a small error in their forces would change the static permittivity by under 4%.", "The least direct gap is only 0.67 eV in r²SCAN, whose gaps are usually too narrow, so the electronic permittivity and the figures that follow from it may be too large. In our tests r²SCAN's ε∞ was 7% above measurement in GaAs, but 29% in Cu₂O, whose band edge has d states.", "Of the 12.1 that the ions add to the mean permittivity, 3.65 comes from the vibration at 90 cm⁻¹ (kinetic energy 65% Sr and 35% Ge), 1.68 from that at 118 cm⁻¹ (54% Sr and 46% Ge) and 1.35 from that at 94 cm⁻¹ (83% Sr and 17% Ge). The lowest vibration that adds 0.1 or more is at 57 cm⁻¹ (81% Sr and 19% Ge), and adds 0.76. The polar vibrations' mean frequency, weighted by what each adds and taken over inverse squares, is 91 cm⁻¹.", "The lowest optical vibration's kinetic energy is 65% Sr and 35% Ge, and the highest one's 50% Sr and 50% Ge.", "The structure's symmetry forbids piezoelectricity.", "The remaining notes are on the crystal's structure and ground state.", "At its size, the gap in r²SCAN is typically 20 to 40% too narrow, by our tests, and can be under half the real one."]}, "run_times": {"this_property": ["r²SCAN DFPT Γ-point phonons, permittivity and Born charges with their ground state (12 atoms, 108 k-points, 108-point k-mesh for the density and further k-points of its own for the field's response): 2.0 min on 16 vCPUs (AMD EPYC)."]}}